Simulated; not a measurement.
{"formula": "CrXeF6", "space_group": "P2_1/c", "property": "infrared spectrum", "method": {"name": "r²SCAN+U+rVV10 (U = 1 eV on Cr), from the harmonic vibrations at Γ and the Born charges, with those charges from Berry phases, and with the electronic permittivity in HSE06", "program": "dft", "known_error": "In our tests of r²SCAN on 200 measured infrared and Raman lines of 41 crystals, half of the frequencies were within 1.6% and nine in ten within 7%, soft ones worst, but no intensity was compared with a measurement; none of those tests was on a magnet."}, "notes": ["In our tests HSE06's electronic permittivity was 5% below the measured one in MnO, and 7 to 25% below PBEsol+U's in four oxides.", "By symmetry, the optical modes are 24Ag + 24Bg, seen in Raman spectra alone; and 23Au + 22Bu, seen in infrared spectra alone.", "Only a few kinds of bond are examined in naming a mode's motion, so it may also stretch others.", "The lines are at their harmonic, transverse frequencies. Stability away from Γ wasn't calculated. Intensities are areas, averaged over directions and for a mole of the formula as it's written. A relative one has the largest as 100, and is null where symmetry forbids the line. Brackets give the direction of the field that is absorbed. Only the main shares of the kinetic energy are given.", "The values leave out spin–orbit coupling.", "The remaining notes are on the crystal's structure and ground state.", "In our tests on five chlorides and bromides, the gap in r²SCAN with a U was up to 1.5 eV too narrow. We have tested no fluoride, whose gap may be several eV too narrow.", "r²SCAN+U+rVV10 can choose the wrong magnetic order, or give one to a crystal that really has none."], "caution": "Some of these results are doubtful; see the notes after them.", "values": {"infrared_active_lines": 45, "strongest_line_cm-1": 508, "its_intensity_km_per_mol": 515, "total_intensity_km_per_mol": 2388, "highest_polar_longitudinal_frequency_cm-1": 781, "lines": [{"frequency_cm-1": 24, "symmetry": "Ag", "relative_intensity": null, "raman_active": true, "kinetic_energy": "F 59%, Cr 22%, Xe 19%"}, {"frequency_cm-1": 27, "symmetry": "Bg", "relative_intensity": null, "raman_active": true, "kinetic_energy": "F 50%, Xe 34%, Cr 15%"}, {"frequency_cm-1": 43, "symmetry": "Bu (⊥ b)", "relative_intensity": 0, "raman_active": false, "kinetic_energy": "Xe 66%, F 33%"}, {"frequency_cm-1": 43, "symmetry": "Bg", "relative_intensity": null, "raman_active": true, "kinetic_energy": "Xe 67%, F 31%"}, {"frequency_cm-1": 45, "symmetry": "Ag", "relative_intensity": null, "raman_active": true, "kinetic_energy": "Xe 62%, F 29%"}, {"frequency_cm-1": 48, "symmetry": "Au (∥ b)", "relative_intensity": 0, "raman_active": false, "kinetic_energy": "Xe 61%, F 34%"}, {"frequency_cm-1": 56, "symmetry": "Ag", "relative_intensity": null, "raman_active": true, "kinetic_energy": "Xe 64%, F 33%"}, {"frequency_cm-1": 57, "symmetry": "Bg", "relative_intensity": null, "raman_active": true, "kinetic_energy": "Xe 41%, F 38%, Cr 20%"}, {"frequency_cm-1": 58, "symmetry": "Au (∥ b)", "relative_intensity": 0, "raman_active": false, "kinetic_energy": "F 52%, Xe 35%"}, {"frequency_cm-1": 64, "symmetry": "Au (∥ b)", "relative_intensity": 0, "raman_active": false, "kinetic_energy": "Xe 63%, F 31%"}, {"frequency_cm-1": 67, "symmetry": "Ag", "relative_intensity": null, "raman_active": true, "kinetic_energy": "Xe 65%, F 30%"}, {"frequency_cm-1": 74, "symmetry": "Bg", "relative_intensity": null, "raman_active": true, "kinetic_energy": "F 44%, Xe 39%, Cr 17%"}, {"frequency_cm-1": 75, "symmetry": "Bu (⊥ b)", "relative_intensity": 1, "raman_active": false, "kinetic_energy": "F 64%, Xe 26%"}, {"frequency_cm-1": 81, "symmetry": "Ag", "relative_intensity": null, "raman_active": true, "kinetic_energy": "F 88%"}, {"frequency_cm-1": 89, "symmetry": "Bg", "relative_intensity": null, "raman_active": true, "kinetic_energy": "F 63%, Xe 31%"}, {"frequency_cm-1": 90, "symmetry": "Au (∥ b)", "relative_intensity": 0, "raman_active": false, "kinetic_energy": "F 88%"}, {"frequency_cm-1": 92, "symmetry": "Bu (⊥ b)", "relative_intensity": 0, "raman_active": false, "kinetic_energy": "F 61%, Xe 24%"}, {"frequency_cm-1": 98, "symmetry": "Au (∥ b)", "relative_intensity": 0, "raman_active": false, "kinetic_energy": "F 79%, Cr 17%"}, {"frequency_cm-1": 98, "symmetry": "Ag", "relative_intensity": null, "raman_active": true, "kinetic_energy": "F 85%"}, {"frequency_cm-1": 106, "symmetry": "Au (∥ b)", "relative_intensity": 0, "raman_active": false, "kinetic_energy": "F 81%"}, {"frequency_cm-1": 110, "symmetry": "Ag", "relative_intensity": null, "raman_active": true, "kinetic_energy": "F 74%, Cr 26%"}, {"frequency_cm-1": 110, "symmetry": "Bu (⊥ b)", "relative_intensity": 0, "raman_active": false, "kinetic_energy": "F 79%, Xe 18%"}, {"frequency_cm-1": 115, "symmetry": "Bg", "relative_intensity": null, "raman_active": true, "kinetic_energy": "F 84%"}, {"frequency_cm-1": 132, "symmetry": "Au (∥ b)", "relative_intensity": 1, "raman_active": false, "kinetic_energy": "F 84%"}, {"frequency_cm-1": 133, "symmetry": "Ag", "relative_intensity": null, "raman_active": true, "kinetic_energy": "F 89%"}, {"frequency_cm-1": 152, "symmetry": "Bg", "relative_intensity": null, "raman_active": true, "kinetic_energy": "F 71%, Xe 19%"}, {"frequency_cm-1": 153, "symmetry": "Ag", "relative_intensity": null, "raman_active": true, "kinetic_energy": "F 95%"}, {"frequency_cm-1": 155, "symmetry": "Bu (⊥ b)", "relative_intensity": 1, "raman_active": false, "kinetic_energy": "F 71%, Xe 18%"}, {"frequency_cm-1": 156, "symmetry": "Au (∥ b)", "relative_intensity": 0, "raman_active": false, "kinetic_energy": "F 97%"}, {"frequency_cm-1": 164, "symmetry": "Bg", "relative_intensity": null, "raman_active": true, "kinetic_energy": "F 78%, Xe 16%"}, {"frequency_cm-1": 167, "symmetry": "Bu (⊥ b)", "relative_intensity": 2, "raman_active": false, "kinetic_energy": "F 78%, Xe 20%"}, {"frequency_cm-1": 170, "symmetry": "Ag", "relative_intensity": null, "raman_active": true, "kinetic_energy": "F 76%, Xe 19%"}, {"frequency_cm-1": 173, "symmetry": "Au (∥ b)", "relative_intensity": 0, "raman_active": false, "kinetic_energy": "F 73%, Xe 17%"}, {"frequency_cm-1": 179, "symmetry": "Au (∥ b)", "relative_intensity": 0, "raman_active": false, "kinetic_energy": "F 69%, Xe 16%"}, {"frequency_cm-1": 183, "symmetry": "Bu (⊥ b)", "relative_intensity": 4, "raman_active": false, "kinetic_energy": "F 90%"}, {"frequency_cm-1": 186, "symmetry": "Bg", "relative_intensity": null, "raman_active": true, "kinetic_energy": "F 89%"}, {"frequency_cm-1": 191, "symmetry": "Bg", "relative_intensity": null, "raman_active": true, "kinetic_energy": "F 99%"}, {"frequency_cm-1": 191, "symmetry": "Bu (⊥ b)", "relative_intensity": 2, "raman_active": false, "kinetic_energy": "F 98%"}, {"frequency_cm-1": 193, "symmetry": "Bg", "relative_intensity": null, "raman_active": true, "kinetic_energy": "F 98%"}, {"frequency_cm-1": 194, "symmetry": "Bu (⊥ b)", "relative_intensity": 1, "raman_active": false, "kinetic_energy": "F 98%"}, {"frequency_cm-1": 194, "symmetry": "Ag", "relative_intensity": null, "raman_active": true, "kinetic_energy": "F 71%"}, {"frequency_cm-1": 205, "symmetry": "Ag", "relative_intensity": null, "raman_active": true, "kinetic_energy": "F 79%"}, {"frequency_cm-1": 211, "symmetry": "Bg", "relative_intensity": null, "raman_active": true, "kinetic_energy": "F 85%"}, {"frequency_cm-1": 216, "symmetry": "Bu (⊥ b)", "relative_intensity": 2, "raman_active": false, "kinetic_energy": "F 82%"}, {"frequency_cm-1": 217, "symmetry": "Au (∥ b)", "relative_intensity": 0, "raman_active": false, "kinetic_energy": "F 82%"}, {"frequency_cm-1": 225, "symmetry": "Bu (⊥ b)", "relative_intensity": 4, "raman_active": false, "kinetic_energy": "F 89%"}, {"frequency_cm-1": 233, "symmetry": "Bg", "relative_intensity": null, "raman_active": true, "kinetic_energy": "F 91%"}, {"frequency_cm-1": 248, "symmetry": "Ag", "relative_intensity": null, "raman_active": true, "kinetic_energy": "F 64%, Cr 36%"}, {"frequency_cm-1": 250, "symmetry": "Au (∥ b)", "relative_intensity": 3, "raman_active": false, "kinetic_energy": "F 69%, Cr 31%"}, {"frequency_cm-1": 251, "symmetry": "Bu (⊥ b)", "relative_intensity": 10, "raman_active": false, "kinetic_energy": "F 94%"}, {"frequency_cm-1": 256, "symmetry": "Bg", "relative_intensity": null, "raman_active": true, "kinetic_energy": "F 93%"}, {"frequency_cm-1": 262, "symmetry": "Au (∥ b)", "relative_intensity": 5, "raman_active": false, "kinetic_energy": "F 83%, Cr 16%"}, {"frequency_cm-1": 263, "symmetry": "Ag", "relative_intensity": null, "raman_active": true, "kinetic_energy": "F 85%"}, {"frequency_cm-1": 276, "symmetry": "Ag", "relative_intensity": null, "raman_active": true, "kinetic_energy": "F 94%"}, {"frequency_cm-1": 276, "symmetry": "Au (∥ b)", "relative_intensity": 5, "raman_active": false, "kinetic_energy": "F 90%"}, {"frequency_cm-1": 288, "symmetry": "Bg", "relative_intensity": null, "raman_active": true, "kinetic_energy": "F 80%, Cr 20%"}, {"frequency_cm-1": 289, "symmetry": "Bu (⊥ b)", "relative_intensity": 10, "raman_active": false, "kinetic_energy": "F 79%, Cr 21%"}, {"frequency_cm-1": 292, "symmetry": "Au (∥ b)", "relative_intensity": 20, "raman_active": false, "kinetic_energy": "F 64%, Cr 36%"}, {"frequency_cm-1": 293, "symmetry": "Ag", "relative_intensity": null, "raman_active": true, "kinetic_energy": "F 63%, Cr 37%"}, {"frequency_cm-1": 320, "symmetry": "Bg", "relative_intensity": null, "raman_active": true, "kinetic_energy": "F 79%, Cr 20%"}, {"frequency_cm-1": 322, "symmetry": "Bu (⊥ b)", "relative_intensity": 3, "raman_active": false, "kinetic_energy": "F 81%, Cr 19%"}, {"frequency_cm-1": 328, "symmetry": "Ag", "relative_intensity": null, "raman_active": true, "kinetic_energy": "F 100%"}, {"frequency_cm-1": 328, "symmetry": "Au (∥ b)", "relative_intensity": 0, "raman_active": false, "kinetic_energy": "F 100%"}, {"frequency_cm-1": 354, "symmetry": "Bu (⊥ b)", "relative_intensity": 10, "raman_active": false, "kinetic_energy": "F 95%"}, {"frequency_cm-1": 355, "symmetry": "Bg", "relative_intensity": null, "raman_active": true, "kinetic_energy": "F 95%"}, {"frequency_cm-1": 358, "symmetry": "Au (∥ b)", "relative_intensity": 1, "raman_active": false, "kinetic_energy": "F 94%"}, {"frequency_cm-1": 358, "symmetry": "Ag", "relative_intensity": null, "raman_active": true, "kinetic_energy": "F 95%"}, {"frequency_cm-1": 437, "symmetry": "Ag", "relative_intensity": null, "raman_active": true, "kinetic_energy": "F 93%"}, {"frequency_cm-1": 437, "symmetry": "Bu (⊥ b)", "relative_intensity": 76, "raman_active": false, "kinetic_energy": "F 92%"}, {"frequency_cm-1": 441, "symmetry": "Bg", "relative_intensity": null, "raman_active": true, "kinetic_energy": "F 93%"}, {"frequency_cm-1": 472, "symmetry": "Au (∥ b)", "relative_intensity": 0, "raman_active": false, "kinetic_energy": "F 95%"}, {"frequency_cm-1": 482, "symmetry": "Bu (⊥ b)", "relative_intensity": 3, "raman_active": false, "kinetic_energy": "Cr 76%, F 24%", "motion": "stretches Cr–F"}, {"frequency_cm-1": 484, "symmetry": "Bg", "relative_intensity": null, "raman_active": true, "kinetic_energy": "Cr 75%, F 25%", "motion": "stretches Cr–F"}, {"frequency_cm-1": 508, "symmetry": "Au (∥ b)", "relative_intensity": 100, "raman_active": false, "kinetic_energy": "F 83%, Cr 17%", "motion": "stretches Cr–F"}, {"frequency_cm-1": 508, "symmetry": "Ag", "relative_intensity": null, "raman_active": true, "kinetic_energy": "F 83%, Cr 17%", "motion": "stretches Cr–F"}, {"frequency_cm-1": 560, "symmetry": "Bu (⊥ b)", "relative_intensity": 5, "raman_active": false, "kinetic_energy": "F 98%", "motion": "stretches Cr–F"}, {"frequency_cm-1": 562, "symmetry": "Bg", "relative_intensity": null, "raman_active": true, "kinetic_energy": "F 99%", "motion": "stretches Cr–F"}, {"frequency_cm-1": 566, "symmetry": "Ag", "relative_intensity": null, "raman_active": true, "kinetic_energy": "F 89%"}, {"frequency_cm-1": 567, "symmetry": "Bu (⊥ b)", "relative_intensity": 23, "raman_active": false, "kinetic_energy": "F 91%"}, {"frequency_cm-1": 572, "symmetry": "Bg", "relative_intensity": null, "raman_active": true, "kinetic_energy": "F 90%"}, {"frequency_cm-1": 574, "symmetry": "Au (∥ b)", "relative_intensity": 0, "raman_active": false, "kinetic_energy": "F 86%"}, {"frequency_cm-1": 631, "symmetry": "Au (∥ b)", "relative_intensity": 0, "raman_active": false, "kinetic_energy": "F 97%", "motion": "stretches Cr–F"}, {"frequency_cm-1": 632, "symmetry": "Ag", "relative_intensity": null, "raman_active": true, "kinetic_energy": "F 97%", "motion": "stretches Cr–F"}, {"frequency_cm-1": 646, "symmetry": "Bu (⊥ b)", "relative_intensity": 8, "raman_active": false, "kinetic_energy": "F 97%", "motion": "stretches Cr–F"}, {"frequency_cm-1": 648, "symmetry": "Bg", "relative_intensity": null, "raman_active": true, "kinetic_energy": "F 98%", "motion": "stretches Cr–F"}, {"frequency_cm-1": 707, "symmetry": "Au (∥ b)", "relative_intensity": 3, "raman_active": false, "kinetic_energy": "F 57%, Cr 43%", "motion": "stretches Cr–F"}, {"frequency_cm-1": 708, "symmetry": "Ag", "relative_intensity": null, "raman_active": true, "kinetic_energy": "F 57%, Cr 43%", "motion": "stretches Cr–F"}, {"frequency_cm-1": 723, "symmetry": "Bu (⊥ b)", "relative_intensity": 92, "raman_active": false, "kinetic_energy": "F 56%, Cr 44%", "motion": "stretches Cr–F"}, {"frequency_cm-1": 733, "symmetry": "Au (∥ b)", "relative_intensity": 2, "raman_active": false, "kinetic_energy": "F 73%, Cr 27%", "motion": "stretches Cr–F"}, {"frequency_cm-1": 735, "symmetry": "Bg", "relative_intensity": null, "raman_active": true, "kinetic_energy": "F 57%, Cr 43%", "motion": "stretches Cr–F"}, {"frequency_cm-1": 738, "symmetry": "Bu (⊥ b)", "relative_intensity": 61, "raman_active": false, "kinetic_energy": "F 71%, Cr 29%", "motion": "stretches Cr–F"}, {"frequency_cm-1": 745, "symmetry": "Ag", "relative_intensity": null, "raman_active": true, "kinetic_energy": "F 73%, Cr 27%", "motion": "stretches Cr–F"}, {"frequency_cm-1": 767, "symmetry": "Bg", "relative_intensity": null, "raman_active": true, "kinetic_energy": "F 68%, Cr 31%", "motion": "stretches Cr–F"}]}, "structure": {"cell": {"a": 7.339, "b": 7.192, "c": 12.325, "beta": 126.73}, "sites": [["Cr", "4e", 0.0119, 0.0942, 0.259], ["Xe", "4e", 0.3801, 0.6544, 0.6126], ["F", "4e", 0.0316, 0.1524, 0.8104], ["F", "4e", 0.1037, 0.1553, 0.1602], ["F", "4e", 0.1593, 0.549, 0.1887], ["F", "4e", 0.2715, 0.0475, 0.4087], ["F", "4e", 0.2953, 0.6488, 0.4147], ["F", "4e", 0.4744, 0.6508, 0.7973]], "relaxed_in": "r²SCAN+U+rVV10 (U = 1 eV on Cr)", "starting_structure": "a measured one from the Crystallography Open Database"}, "ground_state": {"method": "r²SCAN+U+rVV10", "program": "dft", "energy_above_hull_meV_per_atom": 4, "magnetic_order": "antiferromagnetic"}, "notes_on_the_results": {"notes": ["The second strongest line, at 723 cm⁻¹, is 92% as strong as the strongest, so a small error could make them change places.", "The Born charges, as means over directions and each element's atoms, are 3.83 for Cr, 2.14 for Xe and −0.99 for F. A line's dipole needn't follow from the mean Born charges, since their principal values run from 1.11 to 3.93 for Xe and from −2.57 to −0.37 for F.", "The lowest vibration at Γ, at 24 cm⁻¹, is too near zero to tell whether the crystal would distort.", "The remaining notes are on the crystal's structure and ground state.", "Its volume ends 5% smaller than in the measured structure from which it began. The calculation leaves out thermal and zero-point expansion."]}, "run_times": {"this_property": ["r²SCAN+U+rVV10 finite-difference Γ-point phonons with their ground state (32 atoms, 36 k-points, spin-polarised): 81 min on 16 vCPUs (Intel Xeon).", "r²SCAN+U+rVV10 single point with Berry-phase polarisation, 49 runs (32 atoms, 48 k-points, spin-polarised): 34 s to 2.2 min each on 16 vCPUs, summing to 67 min.", "HSE06 single point (32 atoms, 8 k-points, spin-polarised): 6.4 min on 16 vCPUs (Intel Xeon).", "HSE06 DFPT permittivity and Born charges with their ground state (32 atoms, 8 k-points, further k-points of its own for the field's response, spin-polarised): 14 min on 32 vCPUs (Intel Xeon).", "Together these used 49 vCPU-hours."]}}